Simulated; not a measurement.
{"formula": "Y2ScZn", "space_group": "P4mm", "property": "plasma frequency and Fermi velocity", "method": {"name": "r²SCAN", "program": "The DFT code and BoltzTraP2 26.3.1", "known_error": "In our tests on 28 metals, its plasma frequencies missed the measured ones by 13% in the median and were mostly too high, most of all in the magnets Fe and FeSn, at 1.7 and 2.6 times the measured."}, "notes": ["BoltzTraP2 interpolated the bands from 730 irreducible k-points. The sums over the Fermi surface are at 300 K, without spin–orbit coupling, averaged over magnetic domains. The plasma frequency is Drude's, unscreened. All electrons are taken to have one mean free path λ, which isn't calculated. Correlations that make electrons heavier are left out.", "These are the figures of the magnetic order that is given, and can change much with that order."], "caution": "The crystal's structure or ground state is in some doubt; see the notes after the results.", "values": {"plasma_frequency_eV": 2.17, "rms_fermi_velocity_1e5_m_per_s": 2.32, "resistivity_times_mean_free_path_1e-16_ohm_m2": 25.7, "lowest_plasma_frequency_eV": 1.31, "highest_plasma_frequency_eV": 2.49, "resistivity_times_mean_free_path_along_best_axis_1e-16_ohm_m2": 19.7, "resistivity_times_mean_free_path_along_worst_axis_1e-16_ohm_m2": 67.5}, "structure": {"cell": {"a": 3.491, "c": 8.491}, "sites": [["Y", "1a", 0, 0, 0], ["Y", "1b", 0.5, 0.5, 0.3175], ["Sc", "1a", 0, 0, 0.6007], ["Zn", "1b", 0.5, 0.5, 0.7754]], "relaxed_in": "r²SCAN", "starting_structure": "a calculated one from the Alexandria database"}, "ground_state": {"method": "r²SCAN", "program": "dft", "energy_above_hull_meV_per_atom": 58, "magnetic_order": "antiferromagnetic"}, "notes_on_the_results": {"notes": ["The plasma frequency is 2.49 eV in the ab plane and 1.31 along c, with a root mean square of 2.17. On their own k-mesh, these sums have 0.87 states per eV and atom at the Fermi level.", "The resistivity times λ is 19.7 × 10⁻¹⁶ Ω m² in the ab plane and 67.5 along c, with a harmonic mean of 25.7.", "The remaining notes are on the crystal's structure and ground state.", "DFT often gives a metal weak moments that the real one lacks, so this one's may not be real.", "In its magnetic order, a distortion strains the crystal by up to 0.3%, which is averaged out in the structure that is given."]}, "run_times": {"this_property": ["r²SCAN single point with band energies, 5 runs (8 atoms, 980 k-points, spin-polarised): from 78 s (bands at 270 k-points) to 2.0 min (bands at 730 k-points) on 16 vCPUs (AMD EPYC), summing to 7.8 min.", "BoltzTraP2, band interpolation and Boltzmann transport, 3 runs (8 atoms, 16 bands): from 5 s (105 irreducible k-points) to 8 s (730 irreducible k-points) on 4 vCPUs (AMD EPYC), summing to 18 s.", "Together these used 2.1 vCPU-hours."]}}